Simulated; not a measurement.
{"formula": "C7H17EuO11", "space_group": "P-1", "property": "Mössbauer parameters", "of": {"nucleus": "151Eu"}, "method": {"name": "r²SCAN+rVV10", "program": "dft", "known_error": "In our tests its isomer shifts missed 26 measured ones by 1.3 mm/s on average, of a range of 14."}, "notes": ["The parameters are for atoms at rest. Velocities are for the γ ray of 21.54 keV. The coupling is eQVzz, for the ground level's tabulated quadrupole moment Q of +903 mb (Stone, IAEA, INDC(NDS)-0833, 2021).", "The isomer shift is against EuF₃, from the density at the nucleus by a straight line that is fitted to the measured shifts of 26 sites. It spreads the shifts of Eu(II) about half as widely again as they are measured. For Eu(III) it has held only in oxides and a fluoride. Beside Cl and Br, r²SCAN left that ion partly divalent, and its shift 4 mm/s too low. We haven't compared this nucleus's calculated couplings with measured ones.", "Spin–orbit coupling is left out, which can move the gradients at and beside Eu. In our tests it moved some heavy elements' by next to nothing, and Bi's in Bi₂Se₃ by over half.", "The gradients are those of the magnetic state, whose order, uneven filling of the orbitals or slight distortion can give a site a gradient or an asymmetry that the structure's symmetry forbids.", "The remaining notes are on the crystal's structure and ground state.", "r²SCAN puts Eu's filled 4f levels too high, which narrows the gap of a compound of divalent Eu or closes it, and its volume can be 5% too small. It also binds trivalent Eu too weakly, by about 0.6 eV for each Eu atom beyond its usual error, in our test against measurement.", "Beside the open 4f shell of trivalent Ce, Eu or Yb, the gap in r²SCAN+rVV10 usually opens at the 4f levels, and was 4 to 8 times too narrow in our tests on five oxides.", "r²SCAN+rVV10 can choose the wrong magnetic order, or give one to a crystal that really has none."], "caution": "The crystal's structure or ground state is in some doubt; see the notes after the results.", "values": {"sites": {"Eu": {"isomer_shift_mm_per_s": 0.8, "quadrupole_coupling_mm_per_s": null}}}, "structure": {"cell": {"a": 8.046, "b": 8.876, "c": 9.813, "alpha": 86.13, "beta": 72.54, "gamma": 67.62}, "sites": [["Eu", "2i", 0.0689, 0.2869, 0.0979], ["H", "2i", 0.0816, 0.5178, 0.619], ["H", "2i", 0.0936, 0.3444, 0.4095], ["H", "2i", 0.0681, 0.795, 0.448], ["H", "2i", 0.1533, 0.955, 0.4098], ["H", "2i", 0.2046, 0.9333, 0.9886], ["H", "2i", 0.2107, 0.2233, 0.587], ["H", "2i", 0.224, 0.5444, 0.2838], ["H", "2i", 0.244, 0.0401, 0.8597], ["H", "2i", 0.3451, 0.2954, 0.4716], ["H", "2i", 0.3379, 0.8314, 0.1645], ["H", "2i", 0.3564, 0.8523, 0.6766], ["H", "2i", 0.3836, 0.6708, 0.709], ["H", "2i", 0.413, 0.5271, 0.1318], ["H", "2i", 0.4089, 0.2239, 0.2237], ["H", "2i", 0.4329, 0.6107, 0.4052], ["H", "2i", 0.4824, 0.1002, 0.0984], ["H", "2i", 0.4647, 0.7981, 0.3711], ["C", "2i", 0.039, 0.0302, 0.7], ["C", "2i", 0.1171, 0.8679, 0.363], ["C", "2i", 0.1509, 0.6539, 0.1011], ["C", "2i", 0.2757, 0.6134, 0.1961], ["C", "2i", 0.298, 0.7581, 0.2529], ["C", "2i", 0.3547, 0.3865, 0.7912], ["C", "2i", 0.4579, 0.6946, 0.3219], ["O", "2i", 0.0119, 0.3726, 0.3469], ["O", "2i", 0.0185, 0.9117, 0.77], ["O", "2i", 0.0738, 0.5568, 0.0896], ["O", "2i", 0.1248, 0.7798, 0.0298], ["O", "2i", 0.1853, 0.0626, 0.6791], ["O", "2i", 0.2153, 0.3206, 0.5324], ["O", "2i", 0.2576, 0.0176, 0.9556], ["O", "2i", 0.263, 0.5381, 0.7878], ["O", "2i", 0.306, 0.2949, 0.8841], ["O", "2i", 0.3647, 0.1774, 0.1604], ["O", "2i", 0.4528, 0.7433, 0.6746]], "relaxed_in": "r²SCAN+rVV10", "starting_structure": "a measured one from the Crystallography Open Database"}, "ground_state": {"method": "r²SCAN+rVV10", "program": "dft", "energy_above_hull_meV_per_atom": 60, "magnetic_order": "ferromagnetic", "kind_of_order_is_decided_in_this_method": false}, "notes_on_the_results": {"notes": ["At Eu the calculation gives a quadrupole coupling eQVzz of +5.33 mm/s, from Vzz = +4.24 towards a neighbouring O and η = 0.81, with Vzz in 10²¹ V/m².", "No quadrupole coupling is given as a value, since the f shell isn't half full, and this calculation can't be relied on for which of its orbitals are filled.", "No hyperfine field is given, since in our tests at Eu and Gd its contact part was 3 to 8 times the whole measured field.", "The remaining notes are on the crystal's structure and ground state.", "Its Eu has a moment of about 6 μB, which marks it as trivalent, or nearly so. The real trivalent ion has no moment in its ground state, since its orbital moment, which is left out here, cancels its spin. r²SCAN+rVV10 also puts its one empty majority-spin 4f level at or just above the Fermi level, which closes any real gap or makes it far too narrow.", "The magnetic order is undecided, since the lowest states are too close to rank with confidence."]}, "run_times": {"this_property": ["r²SCAN+rVV10 single point with electric field gradients (72 atoms, 80 k-points, spin-polarised): 4.5 min on 16 vCPUs (AMD EPYC)."]}}